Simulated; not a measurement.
{"formula": "Ta2Ni2Ru", "space_group": "P4/mbm", "property": "orbital make-up of the electronic states", "method": {"name": "r²SCAN, with Löwdin's projections of the states", "program": "our DFT code", "known_error": "In our tests on 61 crystals, our DFT code and VASP agreed within 0.05 eV on a centre and 1 point on a share nine times in ten, but another choice of orbitals often changes a share by 10 to 60% of itself, and typically moves a centre by 0.1 eV, or by 0.3 for an early metal's d and 0.7 for a metal's p."}, "notes": ["Our DFT code projects the states on free atoms' orbitals, made orthogonal by Löwdin's method, and our own script averages over energy, so counts and shares are approximate.", "A shell's centre is the mean energy of the middle 80% of its filled states, over all its element's atoms, and its marks are the means around their 10% and 90% points. Its count includes its share of the bonds, so a formally empty shell has one too.", "Energies are from the Fermi level, and states are counted down to −12 eV, or −17 for Ta 5d. A shell may have gaps between its marks, so its centre is a mean and needn't be a level. Weight in a distant band can pull a mark far out, and the centre too.", "Densities of states are of both spins, and are converged to about 5%, except beside narrow peaks and in dips. Those at the Fermi level are averaged over about 0.1 eV, so beside a steep edge they take in its tail.", "The rest of the states lies in shells that aren't named, such as most elements' outer s, or in no orbital, as between the atoms. Most metals' empty p shells aren't projected on, so their neighbours' counts and shares take in part of that weight.", "These states are calculated without spin–orbit coupling, which would split Ta 5d."], "structure": {"cell": {"a": 6.716, "c": 3.101}, "sites": [["Ta", "4g", 0.1807, 0.6807, 0], ["Ni", "4h", 0.3779, 0.8779, 0.5], ["Ru", "2b", 0, 0, 0.5]], "relaxed_in": "r²SCAN", "starting_structure": "a calculated one from the Alexandria database"}, "values": {"filled_shells": {"Ta 5d": {"electrons_per_atom": 4.0, "centre_eV": -2.8, "lower_mark_eV": -5.0, "upper_mark_eV": -0.4}, "Ni 3d": {"electrons_per_atom": 8.7, "centre_eV": -2.7, "lower_mark_eV": -4.3, "upper_mark_eV": -1.0}, "Ru 4d": {"electrons_per_atom": 7.3, "centre_eV": -2.13, "lower_mark_eV": -4.4, "upper_mark_eV": -0.6}}, "states_at_the_fermi_level_per_eV_per_atom": 0.6, "mean_states_per_eV_per_atom_in_ranges_from_the_fermi_level": {"−1.5 to 0 eV": 1.22, "−0.3 to 0 eV": 0.91, "0 to 0.3 eV": 0.43, "0 to 1.5 eV": 0.55}, "shares_at_the_fermi_level_percent": {"Ta 5d": 42, "Ni 3d": 24, "Ru 4d": 17, "the rest": 16}, "states_at_the_fermi_level_per_eV_per_atom_of_its_element": {"Ta 5d": 0.63, "Ni 3d": 0.37, "Ru 4d": 0.52}}, "ground_state": {"method": "r²SCAN", "program": "our DFT code", "energy_above_hull_meV_per_atom": 83, "magnetic_order": "none"}, "notes_on_the_results": {"notes": ["Within 1.5 eV of the Fermi level the density of states, per eV and atom and averaged over about 0.1 eV, is highest (1.59) at −1.40 eV. Within 1.5 eV of the Fermi level it is lowest (0.29) at +1.45 eV."]}, "run_times": {"this_property": ["Our DFT code, r²SCAN single point with density of states (10 atoms, 396 k-points, 2,100-point k-mesh for the density of states): 18 s on 16 vCPUs (Intel Xeon)."]}}